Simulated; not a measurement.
{"formula": "Bi2MnInO6", "space_group": "P1", "property": "magnetic ground state among collinear orders", "method": {"name": "r²SCAN+U (U = 1.7 eV on Mn)", "program": "dft", "known_error": "On oxides and halides with a U in our tests, it told rightly whether a magnet has a net moment or is an antiferromagnet in 158 of 184, missed measured ordered moments by 0.3 μB on average, and gave an order to 10 of 11 that really have none. Its competing phases and elements may have used any of our builds. Put on one zero, their energies agreed within 0.13 meV per atom in nine of ten, but about one magnetic run in fifty ended in another state."}, "notes": ["The moments are spins alone, and a site's is that within a sphere whose radius is about 0.4 of its atom's shortest bond.", "A label such as O1 counts that element's sites, in the structure's order.", "The values with spin–orbit coupling rest on a further run, with no atom moved and the spins started along c. All the others leave it out.", "In our tests on oxides, the gap in r²SCAN with a U missed measured ones by 0.5 eV on average, and was about as often too wide as too narrow."], "caution": "Some of these results are doubtful; see the notes after them.", "structure": {"cell": {"a": 5.511, "b": 5.68, "c": 5.847, "alpha": 118.57, "beta": 117.42, "gamma": 90.43}, "sites": [["Bi", "1a", 0, 0, 0], ["Bi", "1a", 0.4708, 0.4914, 0.9851], ["Mn", "1a", 0.708, 0.1394, 0.4136], ["In", "1a", 0.2056, 0.6583, 0.4309], ["O", "1a", 0.0424, 0.361, 0.9228], ["O", "1a", 0.3578, 0.8287, 0.894], ["O", "1a", 0.406, 0.3108, 0.4162], ["O", "1a", 0.5376, 0.8396, 0.4228], ["O", "1a", 0.8498, 0.3439, 0.2939], ["O", "1a", 0.9286, 0.8873, 0.3075]], "relaxed_in": "r²SCAN+U (U = 1.7 eV on Mn)", "starting_structure": "a calculated one from the Alexandria database"}, "values": {"magnetic_order": "ferromagnetic", "kind_of_order_is_decided_in_this_method": true, "net_moment_μB_per_formula_unit": 4.0, "magnetisation_T": 0.34, "site_moments_μB": {"Mn": 3.36, "O1": 0.04, "O2": 0.03}, "with_spin_orbit": {"sizes_of_spin_moments_μB": {"Mn": 3.36}, "net_spin_moment_μB_per_formula_unit": 3.99}, "without_it_on_the_same_k_points": {"sizes_of_spin_moments_μB": {"Mn": 3.36}, "net_spin_moment_μB_per_formula_unit": 4.0}, "list_of_orders": [{"order": "parallel spins", "energy_meV_per_magnetic_atom": 0}, {"order": "spins opposed in none of the Mn–Mn pairs at 5.51 Å, half at 5.68 Å and half at 5.85 Å", "energy_meV_per_magnetic_atom": 1.0}, {"order": "spins opposed in none of the Mn–Mn pairs at 5.51 Å, all at 5.68 Å and all at 5.85 Å", "energy_meV_per_magnetic_atom": 2.1}, {"order": "spins opposed in all of the Mn–Mn pairs at 5.51 Å, all at 5.68 Å and none at 5.85 Å", "energy_meV_per_magnetic_atom": 2.7}]}, "ground_state": {"method": "r²SCAN+U", "program": "dft", "energy_above_hull_meV_per_atom": 49}, "notes_on_the_results": {"notes": ["By their coarse meshes of k-points, the list's energies can be several meV off.", "This is the lowest state found from nine collinear starts. The list's distances and energies, per Mn, are from rougher runs with fewer k-points, on the structure relaxed from parallel spins. With the full k-points, and relaxed only where that promised a gain, the best other state of short period (spins opposed in none of the pairs at 5.51 Å, all at 5.68 Å and all at 5.85 Å) lies 2.1 meV per Mn higher. An order that turns over less often, as with two layers up and two down, or unevenly, as with one spin in four, lies closer to parallel spins, at +1.0 meV per Mn with the full k-points, but isn't counted as the best other state. The gap depends on the magnetic order: on the k-points of the final runs in r²SCAN+U, an order with opposed spins at +2.1 meV per Mn has a gap about 0.3 eV wider than the given order's. The list leaves out further states, from +2.7 up.", "The electrons with a U may settle in several states, and this is the lowest that a search found in this cell."]}}